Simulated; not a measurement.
{"formula": "Sr2PdPtO6", "space_group": "R-3", "property": "band gap", "method": {"name": "HSE06, without phonons or spin–orbit coupling, but for the values that name the coupling", "program": "dft", "known_error": "We have no test on such crystals, and in our tests on nine compounds of Pd, Pt or Ir without moments, none an oxide, fluoride or chloride, HSE06 missed the measured gap by 0.3 eV on average, either way."}, "notes": ["HSE06's band edges were sought on its k-mesh, at points where the ground state's bands lie at or near their edges, and where its own levels pointed to a narrower gap. So a place that symmetry doesn't fix is usually taken from those bands, and is only rough.", "The change that spin–orbit coupling makes to the gap is from HSE06 made self-consistent with it.", "Coordinates of k are in the reciprocal axes of the conventional cell."], "structure": {"cell": {"a": 5.715, "c": 13.176}, "sites": [["Sr", "6c", 0, 0, 0.2501], ["Pd", "3a", 0, 0, 0], ["Pt", "3b", 0, 0, 0.5], ["O", "18f", 0.0026, 0.4229, 0.2498]], "relaxed_in": "r²SCAN", "starting_structure": "a calculated one from the Alexandria database"}, "values": {"band_gap_eV": 1.26, "gap_type": "indirect, but nearly direct", "valence_top_at": "near k = (0.57, −0.34, 1.01)", "conduction_bottom_at": "zone-boundary point k = (0, 0.5, 1)", "least_direct_gap_eV": 1.28, "least_direct_gap_at": "zone-boundary point k = (0, 0.5, 1)", "band_gap_with_spin_orbit_eV": 1.19, "gap_type_with_spin_orbit": "indirect", "least_direct_gap_with_spin_orbit_eV": 1.29}, "ground_state": {"method": "r²SCAN", "program": "dft", "energy_above_hull_meV_per_atom": 55, "band_gap_eV": 0.4, "band_gap_with_spin_orbit_eV": 0.45, "magnetic_order": "none"}, "notes_on_the_results": {"notes": ["At their nearest, the two edges' k-points lie 0.26 Å⁻¹ apart.", "The remaining notes are on the crystal's structure and ground state.", "The crystal's relaxation began in space group R3 with 10 atoms in the primitive cell, and ended within 0.03 Å of the higher symmetry of space group R-3."]}, "run_times": {"this_property": ["HSE06 single point with band energies, 2 runs (10 atoms): 12 s (3×3×3 k-mesh, bands at 3 k-points) and 33 s (5×5×5 k-mesh, bands at 5 k-points) on 16 vCPUs (AMD EPYC).", "HSE06+SOC single point with band energies (10 atoms, 3×3×3 k-mesh, bands at 3 k-points): 86 s on 16 vCPUs (AMD EPYC).", "Together these used 35 vCPU-minutes."]}}